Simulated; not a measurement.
{"formula": "BaSrMgZn", "space_group": "P4mm", "property": "Bader charges", "method": {"name": "r²SCAN, with Bader's analysis of the density", "program": "our DFT code", "known_error": "In our tests on over 100 crystals, our DFT code's and VASP's mean charges of an element differed by 0.01 e in the median, and by about 0.3 e at most, in perchlorates, where our DFT code's match a calculation with all the electrons."}, "notes": ["A Bader charge is not an oxidation state: in a salt it's usually smaller, and in an alloy it also counts how the atoms share the space.", "Our own script averages the atoms' charges, and gives any maximum of the density on a bond between two like atoms of a non-metal or metalloid to those atoms.", "Electrons between the atoms, as in an electride, count as an atom's unless the density has a maximum there."], "values": {"mean_charges_e": {"Ba": 0.96, "Sr": 1.17, "Mg": -0.84, "Zn": -1.29}, "mean_basin_volumes_Å3": {"Ba": 33.4, "Sr": 24.0, "Mg": 44.1, "Zn": 38.8}}, "structure": {"cell": {"a": 4.054, "c": 8.536}, "sites": [["Ba", "1a", 0, 0, 0], ["Sr", "1a", 0, 0, 0.4502], ["Mg", "1b", 0.5, 0.5, 0.7087], ["Zn", "1b", 0.5, 0.5, 0.244]], "relaxed_in": "r²SCAN", "starting_structure": "a calculated one from the Alexandria database"}, "ground_state": {"method": "r²SCAN", "program": "our DFT code", "energy_above_hull_meV_per_atom": 45, "magnetic_order": "none"}, "run_times": {"this_property": ["Our DFT code, r²SCAN single point with Bader charges (4 atoms, 1,536 k-points): 26 s on 4 vCPUs (AMD EPYC)."]}}